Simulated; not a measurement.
{"formula": "HgCrPoO6", "space_group": "C2/c", "property": "electric field gradients and quadrupole couplings", "method": {"name": "r²SCAN", "program": "dft", "known_error": "These runs use's own PAW data, which differ from the ground state's."}, "notes": ["The gradients are for atoms at rest. Vzz is the tensor's principal value of largest size. A coupling is the size of eQVzz/h, for the isotope's tabulated quadrupole moment Q (Stone, IAEA, INDC(NDS)-0833, 2021). A site's number counts its element's sites in the structure's order.", "Spin–orbit coupling is left out, which can move the gradients at and beside Hg and Po. In our tests it moved some heavy elements' by next to nothing, and Bi's in Bi₂Se₃ by over half.", "We haven't compared a gradient at Hg and Po with measurement, so the known error doesn't cover it.", "The remaining notes are on the crystal's structure and ground state.", "Nearly all the compounds of Po from which the hull is built are copies of like elements' compounds, so a missing competing phase is likelier than usual."], "caution": "Some of these results are doubtful; see the notes after them.", "values": {"sites": {"Hg": {"Vzz_1e21_V_per_m2": -65.8, "asymmetry": 0.25, "Vzz_axis": "towards a neighbouring O", "isotope": "201Hg", "quadrupole_coupling_size_MHz": 616, "highest_NQR_line_MHz": 311}, "Cr": {"Vzz_1e21_V_per_m2": -1.26, "asymmetry": 0.14, "isotope": "53Cr", "quadrupole_coupling_size_MHz": 4.56, "highest_NQR_line_MHz": 2.29}, "Po": {"Vzz_1e21_V_per_m2": 31.3, "asymmetry": 0.04}, "O1": {"Vzz_1e21_V_per_m2": 2.58, "asymmetry": 0.08, "isotope": "17O", "quadrupole_coupling_size_MHz": 1.6, "highest_NQR_line_MHz": 0.479}, "O2": {"Vzz_1e21_V_per_m2": -10.6, "asymmetry": 0.98, "isotope": "17O", "quadrupole_coupling_size_MHz": 6.57, "highest_NQR_line_MHz": 1.74}, "O3": {"Vzz_1e21_V_per_m2": 7.24, "asymmetry": 0.8, "isotope": "17O", "quadrupole_coupling_size_MHz": 4.48, "highest_NQR_line_MHz": 1.23}}}, "structure": {"cell": {"a": 5.309, "b": 10.044, "c": 10.058, "beta": 97.17}, "sites": [["Hg", "4a", 0, 0, 0], ["Cr", "4e", 0, 0.2998, 0.25], ["Po", "4e", 0, 0.6144, 0.25], ["O", "8f", 0.0836, 0.4079, 0.1403], ["O", "8f", 0.1402, 0.1397, 0.1293], ["O", "8f", 0.1983, 0.2415, 0.6575]], "relaxed_in": "r²SCAN", "starting_structure": "a guess, made by putting other elements into another crystal's structure, with its cell estimated from like compounds, by learned potentials and a fit to DFT's volumes"}, "ground_state": {"method": "r²SCAN", "program": "dft", "energy_above_hull_meV_per_atom": 153, "magnetic_order": "none"}, "notes_on_the_results": {"notes": ["Where the asymmetry is near 1, Vzz's sign and axis say little.", "The remaining notes are on the crystal's structure and ground state.", "The crystal's relaxation moved far from the starting structure.", "One compound that might be among its lowest competing phases, Hg₃CrPo₂O₈ (structure by analogy, space group P2_1/c, with 56 atoms in its primitive cell), went uncalculated, so the energy above the hull may be too low.", "Spin–orbit coupling narrows the gap in r²SCAN little, if at all. In our tests on such compounds of Pb, Bi or Po, that gap was typically 20 to 30% narrower than HSE06's, which may itself be too wide."]}, "run_times": {"this_property": ["r²SCAN single point with electric field gradients (18 atoms, 144 k-points): 46 s on 4 vCPUs (Intel Xeon)."]}}